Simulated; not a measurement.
{"formula": "ScTe3", "space_group": "P2_1/m", "property": "band gap", "method": {"name": "HSE06, without phonons or spin–orbit coupling, but for the values that name the coupling", "program": "dft", "known_error": "In our tests HSE06 closed several narrow gaps, of up to 0.3 eV, and an optical one of 0.75 eV. A zero can also be false where the real crystal has a lower symmetry."}, "notes": ["The calculation keeps the crystal's symmetry, so it could miss a gap that needs orbitals or charges to order, or atoms to pair."], "caution": "The crystal's structure or ground state is in some doubt; see the notes after the results.", "values": {"band_gap_eV": 0.0, "band_gap_with_spin_orbit_eV": 0.0}, "structure": {"cell": {"a": 5.986, "b": 3.756, "c": 10.731, "beta": 97.5}, "sites": [["Sc", "2e", 0.2166, 0.25, 0.3465], ["Te", "2e", 0.0683, 0.25, 0.8199], ["Te", "2e", 0.6233, 0.25, 0.8482], ["Te", "2e", 0.7303, 0.25, 0.4445]], "relaxed_in": "r²SCAN+rVV10", "starting_structure": "a calculated one from the Alexandria database"}, "ground_state": {"method": "r²SCAN+rVV10", "program": "dft", "energy_above_hull_meV_per_atom": 99, "band_gap_eV": 0.0, "band_gap_with_spin_orbit_eV": 0.0, "magnetic_order": "none"}, "notes_on_the_results": {"notes": ["When HSE06 is made self-consistent with spin–orbit coupling, there is still no gap.", "The remaining notes are on the crystal's structure and ground state.", "Another structure of this formula, one built by analogy with a form of LuTe₃, in space group Cmcm, lies 10 meV per atom below the crystal."]}, "run_times": {"this_property": ["HSE06 single point with band energies (8 atoms, 72 k-points, bands at 10 k-points): 3.1 min on 16 vCPUs (AMD EPYC).", "r²SCAN+SOC single point with band energies (8 atoms, 135 k-points, with a search for the band edges over many further k-points): 23 s on 16 vCPUs (AMD EPYC).", "HSE06+SOC single point with band energies (8 atoms, 72 k-points, bands at 3 k-points): 2.8 min on 32 vCPUs (AMD EPYC).", "r²SCAN single point (8 atoms, 36 k-points): 6 s on 4 vCPUs (AMD EPYC).", "r²SCAN single point (8 atoms, 396 k-points): 10 s on 16 vCPUs (AMD EPYC).", "r²SCAN single point with band energies (8 atoms, 192 k-points, bands at 284 k-points): 15 s on 16 vCPUs (AMD EPYC).", "Together these used 2.5 vCPU-hours."]}}